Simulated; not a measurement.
{"formula": "MnFeGe", "space_group": "P-3m1", "property": "plasma frequency and Fermi velocity", "method": {"name": "r²SCAN", "program": "The DFT code and BoltzTraP2 26.3.1", "known_error": "In our tests on 28 metals, its plasma frequencies missed the measured ones by 13% in the median and were mostly too high, most of all in the magnets Fe and FeSn, at 1.7 and 2.6 times the measured."}, "notes": ["BoltzTraP2 interpolated the bands from 724 irreducible k-points. The sums over the Fermi surface are at 300 K, without spin–orbit coupling. The plasma frequency is Drude's, unscreened. All electrons are taken to have one mean free path λ, which isn't calculated. Correlations that make electrons heavier are left out.", "These are the figures of the magnetic order that is given, and can change much with that order.", "The remaining notes are on the crystal's structure and ground state.", "r²SCAN puts the magnetic metals Cr, Fe and Co too low in energy beside many of their compounds, so one that has been made can seem unstable, most of all where that element is among its competing phases.", "r²SCAN can give a metal moments that are too large, or that the real one lacks, and can choose the wrong order.", "r²SCAN's large moments on Mn made several metals' volumes over 5% too large in our tests."], "caution": "The crystal's structure or ground state is in some doubt; see the notes after the results.", "structure": {"cell": {"a": 4.133, "c": 5.323}, "sites": [["Mn", "1a", 0, 0, 0], ["Mn", "1b", 0, 0, 0.5], ["Fe", "2d", "1/3", "2/3", 0.2015], ["Ge", "2d", "1/3", "2/3", 0.7387]], "relaxed_in": "r²SCAN", "starting_structure": "a calculated one from the Open Quantum Materials Database"}, "values": {"plasma_frequency_eV": 4.05, "rms_fermi_velocity_1e5_m_per_s": 3.81, "resistivity_times_mean_free_path_1e-16_ohm_m2": 12.5, "lowest_plasma_frequency_eV": 3.29, "highest_plasma_frequency_eV": 4.38, "resistivity_times_mean_free_path_along_best_axis_1e-16_ohm_m2": 10.7, "resistivity_times_mean_free_path_along_worst_axis_1e-16_ohm_m2": 18.5, "spin_polarisation_of_current_percent": 18}, "ground_state": {"method": "r²SCAN", "program": "dft", "energy_above_hull_meV_per_atom": 97, "magnetic_order": "ferrimagnetic"}, "notes_on_the_results": {"notes": ["The plasma frequency is 4.38 eV in the ab plane and 3.29 along c, with a root mean square of 4.05.", "The resistivity times λ is 10.7 × 10⁻¹⁶ Ω m² in the ab plane and 18.5 along c, with a harmonic mean of 12.5.", "The mean plasma frequency is 3.12 eV for the majority spin and 2.59 eV for the minority spin, which add in squares. In these sums the two spins have 0.35 and 0.22 states per eV and atom, with root-mean-square velocities of 3.74 and 3.91 × 10⁵ m/s. With one relaxation time, the current's spin polarisation is 18%, in favour of the majority spin.", "The remaining notes are on the crystal's structure and ground state.", "The crystal's relaxation began in space group P6_3/mmc with 6 atoms in the primitive cell, and didn't keep that symmetry.", "The crystal lies 97 meV per atom above another structure of this formula, one built by analogy with a form of MnNiGe, in space group Pnma.", "Against the structure on which the magnetic orders were first compared, the lowest one's relaxation strains the crystal by up to 1.3% and shifts atoms by up to 0.26 Å."]}, "run_times": {"this_property": ["r²SCAN single point with band energies, 5 runs (6 atoms, 1,152 k-points, spin-polarised): from 15 s (bands at 320 k-points) to 37 s (bands at 724 k-points) on 16 vCPUs, summing to 1.8 min.", "BoltzTraP2, band interpolation and Boltzmann transport, 3 runs (6 atoms, 11 bands): from 8 s (101 irreducible k-points) to 9 s (724 irreducible k-points) on 4 vCPUs (AMD EPYC), summing to 25 s.", "Together these used 30 vCPU-minutes."]}}